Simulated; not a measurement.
{"formula": "BaNi2In8O15", "space_group": "Cmc2_1", "property": "refractive index and optical absorption", "method": {"name": "r²SCAN+U by independent particles, moved to HSE06's gap, without excitons, local fields, phonons or spin–orbit coupling", "program": "dft", "known_error": "We have no test on magnets, and in our tests on 54 other crystals with direct gaps over 1.2 eV, it missed the refractive index measured below the gap by 3% on average."}, "notes": ["In a magnet one shift for all transitions is crude, and those within an ion's own shell, which colour many such crystals, are missing.", "Spin–orbit coupling, which is left out, may change the gap and this spectrum.", "The onsets share the error of HSE06's gap. In our tests on 44 magnetic insulators of 3d metals, HSE06 missed the measured gap, mostly an edge of absorption, by 0.7 eV on average, and was usually too wide.", "The remaining notes are on the crystal's structure and ground state.", "In our tests on oxides of divalent Mn or Ni, the gap in r²SCAN with a U was mostly too narrow, by up to 1.8 eV.", "r²SCAN+U can choose the wrong magnetic order, or give one to a crystal that really has none."], "structure": {"cell": {"a": 12.256, "b": 11.106, "c": 9.947}, "sites": [["Ba", "4a", 0, 0.2147, 0.004], ["Ni", "8b", 0.2453, 0.089, 0.0936], ["In", "4a", 0, 0.0641, 0.345], ["In", "4a", 0, 0.4424, 0.6213], ["In", "8b", 0.1314, 0.1637, 0.6288], ["In", "8b", 0.1312, 0.329, 0.3327], ["In", "8b", 0.2354, 0.4134, 0.8682], ["O", "4a", 0, 0.1067, 0.7524], ["O", "4a", 0, 0.2386, 0.4743], ["O", "4a", 0, 0.386, 0.2084], ["O", "8b", 0.1298, 0.0116, 0.4877], ["O", "8b", 0.1303, 0.1558, 0.2341], ["O", "8b", 0.1285, 0.34, 0.7172], ["O", "8b", 0.1275, 0.4749, 0.4763], ["O", "8b", 0.2452, 0.4365, 0.2254], ["O", "8b", 0.2471, 0.2502, 0.4812]], "relaxed_in": "r²SCAN+U (U = 2.4 eV on Ni)", "starting_structure": "a calculated one from the Materials Project"}, "values": {"refractive_index_at_long_wavelengths": 2.0, "electronic_permittivity": 4.02, "refractive_index_at_589_nm": 2.06, "refractive_index_at_589_nm_by_polarisation": {"along a": 2.05, "along b": 2.07, "along c": 2.06}, "birefringence_at_long_wavelengths": 0.02, "birefringence_at_589_nm": 0.021, "abbe_number": 24, "onset_of_direct_absorption_at_1_per_μm_eV": 3.55, "onset_above_band_gap_eV": 0.77, "onset_of_direct_absorption_at_10_per_μm_eV": 4.29, "direct_absorption_at_589_nm_per_μm": 0, "efficiency_of_an_ideal_solar_cell_0.5_μm_thick_by_direct_absorption_percent": 1.6}, "ground_state": {"method": "r²SCAN+U", "program": "dft", "energy_above_hull_meV_per_atom": 21, "magnetic_order": "antiferromagnetic"}, "notes_on_the_results": {"notes": ["Every transition is moved up by 0.90 eV, which makes the least direct gap 2.80 eV, as in HSE06. The band gap in HSE06 is 2.78 eV, and without phonons nothing is absorbed between the two.", "The transition across r²SCAN+U's least direct gap, at Γ, is weak: its Kane energy 2|p|²/m is 0.02 eV, as a mean over polarisations (0.00 along a, 0.04 along b and 0.01 along c). That is summed over the 2 transitions within about 0.03 eV of the lowest. The first transition at that point whose mean Kane energy is 1 eV or more lies 0.83 eV higher.", "Direct absorption that is under 1 per μm, but can still matter in a thick piece, begins at the least direct gap of 2.80 eV.", "Some polarisation reaches 1 per μm at 3.46 eV, and at 3.64 eV all of them do, a spread of 0.19 eV. By axis, it is first reached at 3.46 eV along a, 3.64 eV along b and 3.46 eV along c.", "Up to 10 eV, the mean ε₂, smoothed by 0.1 eV, has a peak of 3.6 at 8.4 eV.", "Sunlight (AM1.5G) offers 3.3 mA/cm² above the band gap of 2.78 eV, of which a film 500 nm thick on a mirror, with no reflection at its front, absorbs 0.7. With only the radiative loss of a perfect absorber with that gap, a film's efficiency would be 1.6%."]}, "run_times": {"this_property": ["HSE06 single point with band energies (52 atoms, 8 k-points, bands at 4 k-points, spin-polarised): 4.7 min on 32 vCPUs (Intel Xeon).", "r²SCAN+U single point with independent-particle optics (52 atoms, 60 k-points, 30-point k-mesh for the optics, 418 bands, k·p interpolation between the k-points, spin-polarised): 10 min on 16 vCPUs (Intel Xeon).", "r²SCAN+U single point with independent-particle optics (52 atoms, 60 k-points, 1 k-point for the optics, 102 empty bands, spin-polarised): 9.7 min on 16 vCPUs (Intel Xeon).", "Together these used 7.8 vCPU-hours."]}}